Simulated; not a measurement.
{"formula": "V4O3F9", "space_group": "P1", "property": "refractive index and optical absorption", "method": {"name": "r²SCAN+U by independent particles, moved to HSE06's gap, without excitons, local fields, phonons or spin–orbit coupling", "program": "dft", "known_error": "We have no test on magnets, and in our tests on 54 other crystals with direct gaps over 1.2 eV, it missed the refractive index measured below the gap by 3% on average."}, "notes": ["HSE06 can hold up moments and open a false gap in a compound that is really a metal, as many with one d electron or a mixed valence are.", "The onsets share the error of HSE06's gap. In our tests on seven magnetic oxides of Ti or V, HSE06's gap was 0.9 to 2.2 eV wider than the measured one.", "Coordinates of k are in the reciprocal axes of the conventional cell.", "The remaining notes are on the crystal's structure and ground state.", "In our tests on five chlorides and bromides, the gap in r²SCAN with a U was up to 1.5 eV too narrow. We have tested no fluoride, whose gap may be several eV too narrow.", "r²SCAN+U can choose the wrong magnetic order, or give one to a crystal that really has none."], "caution": "Some of these results are doubtful; see the notes after them.", "structure": {"cell": {"a": 5.121, "b": 5.287, "c": 17.101, "alpha": 88.97, "beta": 81.78, "gamma": 61.18}, "sites": [["V", "1a", 0, 0, 0], ["V", "1a", 0.0047, 0.5281, 0.4982], ["V", "1a", 0.2401, 0.3974, 0.1293], ["V", "1a", 0.2696, 0.8754, 0.6306], ["V", "1a", 0.5294, 0.2969, 0.7506], ["V", "1a", 0.5506, 0.7617, 0.2524], ["V", "1a", 0.767, 0.6456, 0.8753], ["V", "1a", 0.7753, 0.1082, 0.3774], ["O", "1a", 0.3066, 0.6059, 0.6865], ["O", "1a", 0.6739, 0.4643, 0.7935], ["O", "1a", 0.6839, 0.9458, 0.2932], ["O", "1a", 0.8268, 0.8015, 0.4419], ["O", "1a", 0.8648, 0.8229, 0.958], ["O", "1a", 0.8814, 0.5754, 0.1679], ["F", "1a", 0.1876, 0.4205, 0.8361], ["F", "1a", 0.1942, 0.9085, 0.336], ["F", "1a", 0.1991, 0.2171, 0.0393], ["F", "1a", 0.2164, 0.7132, 0.5378], ["F", "1a", 0.2327, 0.2031, 0.5635], ["F", "1a", 0.2497, 0.697, 0.0637], ["F", "1a", 0.3155, 0.0488, 0.1841], ["F", "1a", 0.3328, 0.087, 0.7094], ["F", "1a", 0.348, 0.8718, 0.915], ["F", "1a", 0.3509, 0.3212, 0.4163], ["F", "1a", 0.3745, 0.5309, 0.2118], ["F", "1a", 0.6917, 0.1757, 0.0896], ["F", "1a", 0.701, 0.6924, 0.5906], ["F", "1a", 0.7409, 0.4299, 0.3167], ["F", "1a", 0.7414, 0.9393, 0.8055], ["F", "1a", 0.7911, 0.3506, 0.9446], ["F", "1a", 0.8374, 0.1147, 0.6593], ["F", "1a", 0.8436, 0.2922, 0.4679]], "relaxed_in": "r²SCAN+U (U = 1 eV on V)", "starting_structure": "a calculated one from the Materials Project"}, "values": {"refractive_index_at_long_wavelengths": 1.93, "electronic_permittivity": 3.71, "refractive_index_at_589_nm": 2.09, "refractive_index_at_589_nm_by_polarisation": {"at 43° from a": 1.87, "at 44° from b": 2.08, "at 46° from b": 2.3}, "birefringence_at_long_wavelengths": 0.293, "birefringence_at_589_nm": 0.428, "abbe_number": null, "onset_of_direct_absorption_at_1_per_μm_eV": 2.67, "onset_above_band_gap_eV": 0.52, "onset_of_direct_absorption_at_10_per_μm_eV": 2.97, "direct_absorption_at_589_nm_per_μm": 0, "efficiency_of_an_ideal_solar_cell_0.5_μm_thick_by_direct_absorption_percent": 9.7}, "ground_state": {"method": "r²SCAN+U", "program": "dft", "energy_above_hull_meV_per_atom": 3, "magnetic_order": "ferrimagnetic", "kind_of_order_is_decided_in_this_method": false}, "notes_on_the_results": {"notes": ["Every transition is moved up by 1.32 eV, which makes the least direct gap 2.29 eV, as in HSE06. The band gap in HSE06 is 2.15 eV, and without phonons nothing is absorbed between the two.", "The transition across r²SCAN+U's least direct gap, at the zone-boundary point k = (0.5, 0.5, 0), is forbidden or nearly so: its Kane energy 2|p|²/m is under 0.01 eV. No transition at that point up to 3.0 eV higher has a mean Kane energy of 1 eV.", "Direct absorption that is under 1 per μm, but can still matter in a thick piece, begins at the least direct gap of 2.29 eV.", "Some polarisation reaches 1 per μm at 2.45 eV, and at 2.82 eV all of them do, a spread of 0.37 eV. The first polarisation lies at 38° from c and the last at 42° from a, 87° apart. In between, the strongest absorption falls back to 1.2 per μm, at 2.54 eV.", "Up to 9 eV, the mean ε₂, smoothed by 0.1 eV, has peaks of 4.8 at 3.3 eV and 3.4 at 7.0 eV.", "The mean index rises by 0.2150 from 656 to 486 nm, for an Abbe number of 5.1, which doesn't count, since the crystal absorbs at or near those wavelengths.", "Sunlight (AM1.5G) offers 11.6 mA/cm² above the band gap of 2.15 eV, of which a film 500 nm thick on a mirror, with no reflection at its front, absorbs 5.8 by direct transitions. With only the radiative loss of a perfect absorber with that gap, a film's efficiency would be 9.7%. That is as uncertain as the absorption near the edge.", "The shift exceeds the gap that it corrects, so the strength of the absorption near the edge is uncertain. Where that absorption is strong, the index is uncertain too, even at long wavelengths. In a magnet one shift for all transitions is crude, and those within an ion's own shell, which colour many such crystals, are missing.", "The remaining notes are on the crystal's structure and ground state.", "The magnetic order is undecided, since the lowest states are too close to rank with confidence."]}, "run_times": {"this_property": ["HSE06 single point with band energies (32 atoms, 16 k-points, bands at 5 k-points, spin-polarised): 2.5 min on 16 vCPUs (AMD EPYC).", "r²SCAN+U single point with independent-particle optics (32 atoms, 112 k-points, 262 bands, k·p interpolation between the k-points, spin-polarised): 4.0 min on 16 vCPUs (AMD EPYC).", "r²SCAN+U single point with independent-particle optics (32 atoms, 112 k-points, 1 k-point for the optics, 81 empty bands, spin-polarised): 6.3 min on 16 vCPUs (AMD EPYC).", "Together these used 3.4 vCPU-hours."]}}